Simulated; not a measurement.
{"formula": "Sc2Al", "space_group": "P6_3/mmc", "property": "phonon-limited electrical resistivity", "method": {"name": "An attempt at harmonic phonons and their coupling to the electrons by linear response in r²SCAN, without spin–orbit coupling, and then at the Boltzmann equation, whose result our own script scales to the converged plasma energy", "program": "dft", "known_error": "In our tests it gave 0.35 to 1.6 times the measured resistivities of 37 compounds, and typically 0.85 times."}, "notes": ["Spin fluctuations are left out, and if they are strong here they would add to the resistivity."], "caution": "Some of these results are doubtful; see the notes after them.", "values": {"resistivity_300K_microohm_cm": null}, "structure": {"cell": {"a": 4.891, "c": 6.167}, "sites": [["Sc", "2a", 0, 0, 0], ["Sc", "2c", "1/3", "2/3", 0.25], ["Al", "2d", "1/3", "2/3", 0.75]], "relaxed_in": "r²SCAN", "starting_structure": "a calculated one from the Materials Project"}, "ground_state": {"method": "r²SCAN", "program": "dft", "energy_above_hull_meV_per_atom": 0, "magnetic_order": "ferromagnetic", "kind_of_order_is_decided_in_this_method": false}, "notes_on_the_results": {"notes": ["No value is given. The ground state has moments, which a run in PBEsol didn't keep, and this calculation is of the crystal without them.", "The run's numbers follow all the same. They may be far off.", "The DFT code relaxed the crystal again in r²SCAN, where its volume is 0.2% smaller. Linear response gave its harmonic phonons and their coupling to the electrons, on a mesh that stands for a supercell 12 Å wide. The electrons' smearing of 0.4 eV, with which the phonons were calculated, can hide a weak charge-density wave. For the sums over the Fermi surface, the phonons and their coupling were interpolated onto a much denser mesh.", "By the Boltzmann equation, phonons give a perfect crystal 64.6 μΩ cm at 300 K, as the inverse of its mean conductivity. It is 97.2 in the plane of a and b, and 38.6 along c.", "Carriers, in r²SCAN: a plasma energy of 3.23 eV, 1.21 states per eV per atom at the Fermi level, and a root mean square speed of 0.26 × 10⁶ m/s. The plasma energy is a root mean square over directions. It is 2.73 in the plane of a and b, and 4.05 along c. The density of states is averaged over much less than 0.1 eV, and a mean over that range differs from it.", "Scattering: λ = 0.53, and λ_tr = 0.63 with each collision counted by how much it turns the current. Half of λ_tr comes from phonons under 16.8 meV. The lifetime, by Drude's formula, is 7.25 fs.", "In μΩ cm, the resistivity is 1207 λ_tr over the square of the plasma energy in eV, times 0.95 for how fully 300 K excites the phonons, and times 0.94 for the rest: the current favours the states that scatter least, and the bands change within kT of the Fermi level. With only the temperature and the phonons' excitation changed, as in Ziman's formula, it rises by 0.363% per K at 300 K, and falls to 10 μΩ cm at 77 K, where that formula errs high. Half of the resistivity at 77 K comes from phonons under 13.1 meV.", "The mean free path, weighted by the current, is 2.25 nm. That is so short that a real crystal's resistivity would begin to saturate, below this value. A square wire 8 nm wide along c, the best of three directions at right angles, would have 44.9 μΩ cm, if its walls scatter every electron diffusely. Wires in other directions may differ: in our two tests on cubic metals, they gave up to 7% more in NiAl, and about twice as much in ReO₃.", "By Drude's formula, the resistivity is scaled from the plasma energy on the Fermi surface's mesh to the converged one. The mean free path isn't scaled, and its change with the mesh isn't given. With an eighth of the points on the mesh for the Fermi surface, the resistivity comes out within 1%, and the wire's differs by under 1%. The full mesh's density of states is within 3% of the converged one. The phonons' own mesh wasn't refined. At q = (0.5, 0, 0) and q = (0.5, 0, 0.5) in the reciprocal axes of the cell that is given, where a distortion would double the primitive cell, the phonons are merely interpolated, so an instability there could be missed.", "The remaining notes are on the crystal's structure and ground state.", "The magnetic order is undecided, since the lowest states are too close to rank with confidence. DFT often gives a metal weak moments that the real one lacks, so this one's may not be real."]}, "run_times": {"this_property": ["r²SCAN single point, 2 runs (6 atoms): 3 s (100 k-points) and 12 s (800 k-points) on 4 vCPUs (Intel Xeon).", "r²SCAN relaxation (6 atoms, 384 k-points, 4 steps): 6 s on 4 vCPUs (Intel Xeon 6975P-C).", "r²SCAN DFPT electron–phonon coupling with its ground state, Boltzmann resistivity and Eliashberg equations (6 atoms, 486 k-points, 18-point q-mesh, 9,216-point fine k- and q-mesh): 36 min on 16 vCPUs (AMD EPYC).", "Together these used 9.7 vCPU-hours."]}}